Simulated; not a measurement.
{"formula": "PbBiO2At", "space_group": "I4mm", "property": "refractive index and optical absorption", "method": {"name": "r²SCAN by independent particles, moved to HSE06's gap, without excitons, local fields, phonons or spin–orbit coupling", "program": "dft", "known_error": "In our test on PbTe, whose gap spin–orbit coupling nearly closes, this method falsely made it a solar cell of 28% efficiency."}, "notes": ["If p, d or f levels of Pb, Bi and At form a band edge, spin–orbit coupling mixes them, which can shrink the spread between polarisations.", "The onsets share the error of HSE06's gap. In our tests on ten halides of Tl or Pb, HSE06 without spin–orbit coupling missed the measured gap by 0.3 eV on average, either way.", "In our tests on five halides of Tl or Pb, HSE06's gap with the coupling was 0.4 to 1.0 eV narrower than the measured one.", "Coordinates of k are in the reciprocal axes of the conventional cell.", "The remaining notes are on the crystal's structure and ground state.", "Nearly all the compounds of At from which the hull is built are copies of like elements' compounds, so a missing competing phase is likelier than usual.", "Spin–orbit coupling, left out unless a result names it, is strong in At. In our r²SCAN tests it raised four astatides' formation energies by 0.2 eV per At atom, lowered KAtF₄'s by as much, and narrowed the astatides' gaps by up to 0.9 eV.", "The ground state's two gaps alone don't show whether spin–orbit coupling has inverted the bands.", "The gap in r²SCAN is typically 20 to 30% too narrow, by our tests.", "With spin–orbit coupling a gap in r²SCAN is usually too narrow, unless the bands are inverted, so it needn't be nearer the real one than the gap without."], "caution": "Some of these results are doubtful; see the notes after them.", "structure": {"cell": {"a": 4.056, "c": 14.26}, "sites": [["Pb", "2a", 0, 0, 0], ["Bi", "2a", 0, 0, 0.3339], ["O", "4b", 0, 0.5, 0.4083], ["At", "2a", 0, 0, 0.6745]], "relaxed_in": "r²SCAN", "starting_structure": "a guess, made by putting other elements into another crystal's structure, with its cell estimated from like compounds, by learned potentials and a fit to DFT's volumes"}, "values": {"refractive_index_at_long_wavelengths": 2.65, "electronic_permittivity": 7.03, "refractive_index_at_589_nm": 2.94, "refractive_index_at_589_nm_by_polarisation": {"across c": 3.04, "along c": 2.74}, "birefringence_at_long_wavelengths": 0.151, "birefringence_at_589_nm": 0.292, "abbe_number": null, "onset_of_direct_absorption_at_1_per_μm_eV": 2.4, "onset_above_band_gap_eV": 0.55, "onset_of_direct_absorption_at_10_per_μm_eV": 2.93, "direct_absorption_at_589_nm_per_μm": 0, "efficiency_of_an_ideal_solar_cell_0.5_μm_thick_by_direct_absorption_percent": 10.5}, "ground_state": {"method": "r²SCAN", "program": "dft", "energy_above_hull_meV_per_atom": 0, "magnetic_order": "none"}, "notes_on_the_results": {"notes": ["Spin–orbit coupling takes much of HSE06's least direct gap, so this spectrum, which lacks it, may be far from the real one.", "Every transition is moved up by 0.39 eV, which makes the least direct gap 2.39 eV, as in HSE06. The band gap in HSE06 is 1.85 eV, and without phonons nothing is absorbed between the two.", "The transition across r²SCAN's least direct gap, at the zone-boundary point k = (0, 0, 1), is allowed: its Kane energy 2|p|²/m is 4.07 eV, as a mean over polarisations (6.1 across c and 0.00 along c). That is summed over the 2 transitions within about 0.03 eV of the lowest.", "Some polarisation reaches 1 per μm at 2.39 eV, and at 2.87 eV all of them do, a spread of 0.48 eV. By axis, it is first reached at 2.39 eV across c and 2.87 eV along c.", "Up to 9 eV, the mean ε₂, smoothed by 0.1 eV, has peaks of 10 at 4.4 eV, 12 at 5.1 eV, 9.6 at 5.9 eV and 6.6 at 7.4 eV.", "The mean index rises by 0.3149 from 656 to 486 nm, for an Abbe number of 6.2, which doesn't count, since the crystal absorbs at or near those wavelengths.", "The mean indices, the absorption, its onsets and the efficiency are from n and k averaged over the three principal polarisations, whose permittivities are the eigenvalues of the complex tensor. The electronic permittivity is the mean of those eigenvalues in the static limit, and so needn't be the mean index squared.", "Sunlight (AM1.5G) offers 18.3 mA/cm² above the band gap of 1.85 eV, of which a film 500 nm thick on a mirror, with no reflection at its front, absorbs 7.5 by direct transitions. With only the radiative loss of a perfect absorber with that gap, a film's efficiency would be 10.5%. With so indirect a gap a real film also absorbs with a phonon's help, as silicon does, and could be far more efficient.", "Spin–orbit coupling, which is left out, narrows the least direct gap by 1.33 eV, and may move the onsets by as much. The absorption at 589 nm could then be much stronger. A solar cell's efficiency could be far from this one."]}, "run_times": {"this_property": ["HSE06 single point with band energies (5 atoms, 72 k-points, bands at 1 k-point): 16 s on 16 vCPUs (Intel Xeon).", "r²SCAN single point with independent-particle optics, 2 runs (5 atoms, 147 k-points): 11 s (1 k-point for the optics, 10 empty bands) and 59 s (23 empty bands, k·p interpolation between the k-points) on 4 vCPUs (Intel Xeon).", "Together these used 8.9 vCPU-minutes."]}}